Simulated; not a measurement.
{"material": "amorphous SiO₂/largely crystalline HfO₂ with an oxide layer of 50% Lu and 50% Mo", "family": "dipole layers between amorphous silica and largely crystalline hafnia", "design": {"dopant": "Lu", "codopant": "Mo", "share": 50}, "added_cations_1e14_per_cm2": {"Lu": 3.63, "Mo": 3.63}, "method": "Learned potentials made this structure. NEP89 quenched the two films, and PET-MAD relaxed them, and then, with every mass set to 25 u, melted the middle of the stack at 5000 K, held it at 3200 K for 4.5 ps, cooled it to 1400 K in 9 ps and then to 100 K, and relaxed it. r²SCAN at 500 eV (PAW, Γ point, dipole correction) then relaxed it for up to 12 steps, towards 0.12 eV/Å. Atoms tagged 0 stayed where the potentials put them, and those tagged 2 moved as one body. The undoped stacks' and crystalline oxides' values were calculated beforehand in the DFT code, with the same PAW files. A threshold shift is the vacuum step of a blank, which is the same stack with a layer of HfO₂, less this stack's.", "check_against_measurements": "This method missed its check: for six elements, differences between mean shifts were 0.32 V off, where 0.25 was allowed and predicting no change gives 0.44. That supports a large change's direction, and not its size. The other quantities are unchecked. No measured shift was compared for Lu. No measured shift was compared for Mo.", "limits": "There is no silicon channel, gate metal or fixed charge, and the layer was put at the interface by hand. The potentials have no explicit long-range electrostatics. PET-MAD's energies favour large dipoles more than r²SCAN's do, so it probably exaggerates differences between layers. The slab's free faces can set its gap. The melt's height is fixed by an assumed volume for each oxide, which the added thickness mostly repeats.", "note": "This is one small glass. Its step scatters from glass to glass by 0.6 to 1.2 V, depending on the layer, so only the mean of many is a prediction. A state's shares are as the DFT code divides it among the atoms, and another division would give other shares.", "zero_of_the_shifts": "The blank only adds HfO₂ to HfO₂, which should shift nothing, yet its vacuum step lies 0.26 ± 0.05 V from that of the stack with no layer, for an unknown cause. So the zero of these shifts is unsure by about that much, and those from the blank were mostly more negative than the measured ones. This layer's mean shift is negative from the blank and positive from the stack with no layer, so the calculation doesn't show which way it moves a threshold.", "threshold_shift_of_all_cells_V": {"mean": -0.122, "standard_error": 0.081, "cells": 127, "mean_from_the_stack_with_no_layer": 0.147}, "r2SCAN": {"vacuum_step_hafnia_less_silica_eV": -1.413, "slab_gap_eV": 2.568, "highest_filled_state_shares": {"Si": 0.0, "O": 0.96, "Hf": 0.04, "Lu": 0.0, "Mo": 0.0}, "lowest_empty_state_shares": {"Si": 0.0, "O": 0.39, "Hf": 0.02, "Lu": 0.02, "Mo": 0.57}, "threshold_shift_V": -0.729, "largest_force_left_eV_per_angstrom": 0.106, "dopants": {"Lu": {"effective_coordination_number": 5.37, "oxygen_bond_angstrom": 2.192, "share_of_its_oxygens_on_Si": 0.2, "share_of_its_oxygens_on_Hf": 0.6}, "Mo": {"effective_coordination_number": 4.01, "oxygen_bond_angstrom": 1.796, "share_of_its_oxygens_on_Si": 0.24, "share_of_its_oxygens_on_Hf": 0.35}}, "Si_O_Si_bridges": 44, "oxygens_on_one_Si": 8, "O_O_bonds": 0}, "structure_from_the_learned_potentials": {"cell_angstrom": [10.5, 10.5, 30.0], "elements": "Si Si O O O Si O Si Si O O Si O O Si O O O O O O Si O O Si Si Si Si O O O Si O O O O Si O Si O O O O O Si O O O Si O O Si O Si O O Si O O O Si O Si O O O O O Si O Si O Hf O Hf O O O O O O O O O Hf Hf Hf Hf O O O O O O O Hf Hf Hf O O O O O Hf Hf O O O O Hf O Hf O O O Hf O Hf Hf O Hf O O Hf O O O O Hf Hf Hf O Hf O O O O O Hf O Hf O O O O O O O Lu O O O O O O Mo O O Lu O Mo O O Mo O Mo O O Lu Lu", "tags": "11010011101110000100101101000010011000100000001101111100010111110011101111111111112121212122211211222122222122221212212212121221212111212111122211111111111111111111111111", "positions_angstrom": [[7.614, 5.761, 12.947], [5.75, 7.555, 9.561], [6.332, 1.3, 5.234], [6.631, 3.949, 16.998], [5.314, 8.679, 8.441], [4.929, 1.329, 6.088], [4.641, 1.473, 11.667], [7.285, 3.826, 10.433], [1.471, 9.643, 13.108], [9.841, 3.925, 6.961], [5.789, 3.224, 9.965], [9.446, 0.669, 12.224], [1.315, 3.567, 11.462], [1.359, 10.039, 5.481], [8.41, 9.022, 7.428], [3.289, 8.158, 5.661], [5.456, 6.79, 6.457], [7.562, 5.09, 11.447], [3.045, 9.826, 7.674], [9.927, 9.384, 6.999], [4.524, 6.599, 10.048], [8.284, 3.799, 7.423], [2.102, 1.359, 10.526], [2.038, 9.629, 14.638], [10.483, 0.13, 6.126], [0.043, 6.882, 13.389], [7.74, 1.018, 6.008], [6.879, 6.454, 7.152], [4.402, 2.863, 6.168], [0.426, 1.409, 6.996], [0.39, 0.288, 12.868], [3.821, 6.833, 6.44], [3.861, 0.31, 5.397], [2.353, 4.36, 14.524], [7.736, 2.916, 19.231], [8.003, 7.577, 6.823], [0.567, 2.962, 7.387], [3.082, 6.84, 7.918], [0.83, 2.37, 10.491], [7.867, 2.301, 6.995], [8.279, 9.181, 9.02], [9.19, 0.723, 5.255], [6.716, 6.516, 8.771], [3.444, 5.372, 5.814], [4.472, 10.071, 8.447], [1.948, 3.514, 6.813], [6.6, 0.465, 10.157], [4.036, 10.238, 9.965], [2.856, 9.693, 6.043], [0.547, 5.823, 12.268], [9.951, 1.73, 11.064], [3.437, 5.817, 9.1], [6.537, 8.375, 10.73], [5.727, 7.549, 14.402], [8.104, 3.951, 9.014], [0.556, 2.949, 9.005], [3.469, 4.04, 6.763], [0.491, 6.75, 14.93], [7.447, 10.14, 6.79], [2.771, 1.016, 16.682], [6.019, 1.833, 10.847], [2.804, 9.994, 12.238], [1.713, 5.113, 11.447], [7.499, 4.659, 14.207], [3.98, 4.497, 8.268], [5.157, 0.792, 7.621], [2.075, 5.544, 9.93], [8.686, 9.922, 11.456], [3.355, 0.559, 11.15], [7.414, 4.981, 6.727], [7.536, 9.635, 10.372], [8.912, 6.692, 13.239], [7.672, 6.594, 20.631], [9.511, 7.75, 21.056], [9.651, 8.902, 19.254], [6.018, 0.327, 19.845], [3.957, 7.996, 19.062], [6.249, 6.894, 15.811], [0.696, 8.263, 12.813], [4.608, 4.754, 15.782], [7.548, 5.511, 18.794], [4.312, 2.937, 19.067], [2.484, 9.46, 24.758], [9.352, 5.594, 16.954], [2.481, 2.776, 23.232], [7.712, 1.511, 20.621], [5.981, 8.025, 23.238], [0.664, 6.185, 20.618], [4.232, 6.622, 22.752], [4.636, 5.569, 18.618], [9.483, 9.457, 24.762], [7.731, 9.144, 22.945], [2.481, 1.4, 24.704], [2.479, 7.911, 21.112], [2.578, 5.396, 20.439], [4.234, 0.111, 24.329], [0.541, 6.653, 16.953], [0.823, 1.398, 20.568], [2.482, 6.651, 24.707], [0.732, 9.144, 22.942], [0.735, 6.623, 22.751], [4.112, 7.029, 14.512], [0.732, 3.894, 22.939], [5.982, 2.777, 23.232], [7.733, 0.11, 24.33], [2.48, 4.209, 24.758], [7.73, 6.624, 22.751], [9.157, 2.939, 16.9], [4.231, 1.373, 22.748], [7.732, 5.36, 24.331], [0.734, 1.372, 22.746], [9.482, 2.776, 23.232], [0.434, 9.975, 20.463], [5.983, 4.205, 24.761], [2.396, 8.649, 17.126], [4.232, 5.36, 24.333], [7.733, 1.372, 22.747], [9.313, 4.199, 18.472], [0.733, 5.36, 24.33], [9.482, 6.647, 24.705], [2.262, 9.003, 19.365], [4.232, 3.894, 22.944], [0.658, 5.043, 18.669], [9.482, 8.026, 23.236], [0.206, 2.302, 18.864], [4.235, 9.147, 22.941], [9.482, 1.396, 24.7], [6.036, 2.216, 14.994], [2.483, 8.027, 23.235], [4.301, 6.669, 20.572], [0.733, 0.111, 24.328], [5.978, 7.774, 21.151], [6.02, 4.096, 19.246], [6.0, 2.594, 21.093], [5.981, 9.454, 24.766], [0.691, 10.182, 18.058], [9.483, 4.207, 24.759], [2.463, 2.549, 21.104], [4.196, 1.608, 20.548], [5.438, 0.897, 17.322], [9.634, 1.189, 17.436], [5.983, 1.394, 24.699], [7.733, 3.894, 22.942], [5.979, 6.646, 24.707], [5.96, 5.287, 20.819], [2.864, 0.339, 19.837], [0.154, 0.611, 15.804], [3.1, 5.508, 12.225], [2.72, 4.418, 18.554], [5.929, 8.786, 17.535], [7.874, 0.17, 16.717], [4.991, 4.072, 13.472], [0.764, 7.544, 19.075], [6.306, 6.702, 13.137], [7.819, 8.057, 19.182], [6.508, 10.341, 18.066], [9.404, 5.212, 20.532], [5.996, 9.116, 14.329], [7.054, 0.372, 14.719], [9.518, 2.2, 21.168], [1.691, 10.266, 16.35], [8.48, 0.997, 13.452], [8.497, 0.233, 19.117], [3.696, 5.178, 13.933], [7.391, 2.517, 11.482], [6.173, 3.93, 15.322], [9.621, 8.189, 17.266], [2.436, 5.909, 17.03], [4.171, 7.086, 17.057], [7.806, 7.04, 17.262]]}, "structure_after_r2SCAN": {"cell_angstrom": [10.5, 10.5, 30.0], "elements": "Si Si O O O Si O Si Si O O Si O O Si O O O O O O Si O O Si Si Si Si O O O Si O O O O Si O Si O O O O O Si O O O Si O O Si O Si O O Si O O O Si O Si O O O O O Si O Si O Hf O Hf O O O O O O O O O Hf Hf Hf Hf O O O O O O O Hf Hf Hf O O O O O Hf Hf O O O O Hf O Hf O O O Hf O Hf Hf O Hf O O Hf O O O O Hf Hf Hf O Hf O O O O O Hf O Hf O O O O O O O Lu O O O O O O Mo O O Lu O Mo O O Mo O Mo O O Lu Lu", "tags": "11010011101110000100101101000010011000100000001101111100010111110011101111111111112121212122211211222122222122221212212212121221212111212111122211111111111111111111111111", "positions_angstrom": [[7.702, 5.828, 12.825], [5.76, 7.565, 9.562], [6.332, 1.3, 5.234], [6.918, 3.89, 16.792], [5.314, 8.679, 8.441], [4.929, 1.329, 6.088], [4.638, 1.508, 11.636], [7.294, 3.849, 10.42], [1.52, 9.5, 12.977], [9.841, 3.925, 6.961], [5.794, 3.259, 9.956], [9.485, 0.656, 12.253], [1.525, 3.498, 11.436], [1.359, 10.039, 5.481], [8.41, 9.022, 7.428], [3.289, 8.158, 5.661], [5.456, 6.79, 6.457], [7.627, 5.155, 11.34], [3.045, 9.826, 7.674], [9.927, 9.384, 6.999], [4.537, 6.602, 10.053], [8.284, 3.799, 7.423], [2.114, 1.292, 10.431], [2.092, 9.307, 14.49], [10.483, 0.13, 6.126], [0.117, 6.804, 13.203], [7.74, 1.018, 6.008], [6.879, 6.454, 7.152], [4.402, 2.863, 6.168], [0.426, 1.409, 6.996], [0.382, 0.104, 12.874], [3.821, 6.833, 6.44], [3.861, 0.31, 5.397], [2.54, 4.156, 14.527], [8.104, 2.867, 19.07], [8.003, 7.577, 6.823], [0.567, 2.962, 7.387], [3.082, 6.84, 7.918], [0.889, 2.354, 10.479], [7.867, 2.301, 6.995], [8.279, 9.181, 9.02], [9.19, 0.723, 5.255], [6.716, 6.516, 8.771], [3.444, 5.372, 5.814], [4.472, 10.071, 8.447], [1.948, 3.514, 6.813], [6.611, 0.505, 10.142], [4.081, 10.224, 9.967], [2.856, 9.693, 6.043], [0.384, 5.658, 12.084], [10.04, 1.745, 11.145], [3.459, 5.823, 9.097], [6.537, 8.406, 10.72], [5.874, 7.549, 14.295], [8.104, 3.951, 9.014], [0.556, 2.949, 9.005], [3.469, 4.04, 6.763], [0.713, 6.627, 14.69], [7.447, 10.14, 6.79], [3.384, 0.708, 16.299], [6.028, 1.869, 10.836], [2.846, 9.999, 12.193], [1.718, 5.083, 11.42], [7.622, 4.677, 14.018], [3.98, 4.497, 8.268], [5.157, 0.792, 7.621], [2.108, 5.536, 9.926], [8.672, 9.969, 11.451], [3.379, 0.568, 11.114], [7.414, 4.981, 6.727], [7.532, 9.667, 10.361], [8.974, 6.783, 13.18], [8.044, 6.521, 20.422], [9.884, 7.676, 20.849], [10.031, 8.82, 19.037], [6.397, 0.249, 19.61], [4.341, 7.934, 18.898], [6.525, 6.814, 15.62], [0.833, 8.11, 12.534], [4.774, 4.752, 15.728], [7.89, 5.441, 18.589], [4.68, 2.842, 18.857], [2.866, 9.352, 24.552], [9.706, 5.51, 16.778], [2.864, 2.668, 23.026], [8.093, 1.441, 20.418], [6.363, 7.917, 23.032], [1.037, 6.099, 20.412], [4.614, 6.513, 22.546], [4.989, 5.494, 18.454], [9.865, 9.348, 24.556], [8.113, 9.035, 22.739], [2.863, 1.292, 24.499], [2.834, 7.812, 20.911], [2.949, 5.316, 20.245], [4.616, 0.002, 24.124], [0.867, 6.586, 16.725], [1.208, 1.309, 20.363], [2.864, 6.542, 24.501], [1.114, 9.035, 22.736], [1.117, 6.514, 22.545], [4.279, 7.042, 14.503], [1.114, 3.785, 22.733], [6.364, 2.668, 23.026], [8.115, 0.001, 24.125], [2.862, 4.1, 24.553], [8.112, 6.515, 22.546], [9.45, 2.853, 16.736], [4.613, 1.264, 22.542], [8.114, 5.252, 24.125], [1.116, 1.263, 22.54], [9.864, 2.668, 23.026], [0.818, 9.889, 20.241], [6.365, 4.096, 24.555], [2.744, 8.535, 16.972], [4.614, 5.252, 24.127], [8.115, 1.264, 22.542], [9.671, 4.12, 18.289], [1.115, 5.251, 24.124], [9.865, 6.538, 24.499], [2.628, 8.913, 19.172], [4.614, 3.786, 22.738], [1.015, 4.93, 18.518], [9.864, 7.918, 23.03], [0.587, 2.204, 18.66], [4.617, 9.038, 22.735], [9.864, 1.288, 24.495], [6.086, 2.299, 14.746], [2.865, 7.918, 23.029], [4.672, 6.581, 20.378], [1.115, 0.002, 24.122], [6.357, 7.694, 20.943], [6.381, 4.022, 19.059], [6.366, 2.493, 20.891], [6.364, 9.346, 24.56], [1.07, 10.097, 17.831], [9.865, 4.098, 24.553], [2.847, 2.453, 20.894], [4.573, 1.514, 20.337], [6.004, 0.818, 17.018], [10.044, 1.125, 17.199], [6.365, 1.286, 24.493], [8.115, 3.786, 22.736], [6.361, 6.537, 24.501], [6.336, 5.195, 20.641], [3.244, 0.245, 19.629], [0.717, 0.754, 15.645], [2.944, 5.67, 12.332], [3.08, 4.336, 18.351], [6.303, 8.696, 17.352], [8.346, -0.026, 16.524], [5.055, 4.261, 13.301], [1.121, 7.454, 18.862], [6.406, 6.783, 12.973], [8.194, 7.996, 18.963], [6.971, 10.217, 17.886], [9.751, 5.148, 20.338], [6.11, 9.121, 14.306], [7.096, 0.408, 14.768], [9.902, 2.117, 20.959], [2.095, 10.138, 16.134], [8.552, 1.033, 13.492], [8.872, 0.158, 18.925], [3.726, 5.193, 13.932], [7.393, 2.557, 11.484], [6.316, 3.975, 15.165], [9.985, 8.114, 17.035], [2.742, 5.862, 16.858], [4.51, 7.014, 16.913], [8.144, 6.964, 17.041]]}, "run_times": ["melt and quench of 2 cells with the learned potential PET-MAD, 64 runs (170 atoms): 2,502 to 6,261 s each on 4 vCPUs (AMD EPYC, Intel Xeon).", "r²SCAN relaxation, 128 runs (170 atoms): 121 to 1,230 s each on 16 vCPUs (AMD EPYC, Intel Xeon).", "HSE06 single point, 4 runs (170 atoms): 420 to 879 s each on 16 vCPUs (AMD EPYC)."]}